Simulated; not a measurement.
{"formula": "K2CoF4", "space_group": "C2/m", "property": "electric field gradients and quadrupole couplings", "method": {"name": "r²SCAN+U (U = 2.3 eV on Co)", "program": "dft", "known_error": "In our tests on 74 crystals, none a known magnet or with a U, 83 quadrupole couplings lay typically 10% from the measured ones, but small ones can be far off, and in four salts with nearly degenerate d orbitals Fe's Mössbauer splittings were mostly 1.6 to 3 times too large."}, "notes": ["The gradients are for atoms at rest. Vzz is the tensor's principal value of largest size. A coupling is the size of eQVzz/h, for the isotope's tabulated quadrupole moment Q (Stone, IAEA, INDC(NDS)-0833, 2021). A site's number counts its element's sites in the structure's order.", "The gradients are those of the magnetic state, whose order, uneven filling of the orbitals or slight distortion can give a site a gradient or an asymmetry that the structure's symmetry forbids. Where it makes a site's atoms differ, the largest is given. An NQR line leaves out the hyperfine field of that order, which would split it.", "The remaining notes are on the crystal's structure and ground state.", "In our tests on five chlorides and bromides, the gap in r²SCAN with a U was up to 1.5 eV too narrow. We have tested no fluoride, whose gap may be several eV too narrow.", "r²SCAN+U can choose the wrong magnetic order, or give one to a crystal that really has none.", "With a U, an order of the d orbitals can distort a crystal far more than it really does."], "caution": "The crystal's structure or ground state is in some doubt; see the notes after the results.", "structure": {"cell": {"a": 5.738, "b": 5.749, "c": 7.132, "beta": 113.69}, "sites": [["K", "4i", 0.3528, 0, 0.7103], ["Co", "2a", 0, 0, 0], ["F", "4e", 0.25, 0.25, 0], ["F", "4i", 0.1527, 0, 0.3111]], "relaxed_in": "r²SCAN+U (U = 2.3 eV on Co)", "starting_structure": "a calculated one from the Materials Project"}, "values": {"sites": {"K": {"Vzz_1e21_V_per_m2": -0.92, "asymmetry": 0.04, "isotope": "39K", "quadrupole_coupling_size_MHz": 1.34, "highest_NQR_line_MHz": 0.668}, "Co": {"Vzz_1e21_V_per_m2": 9.75, "asymmetry": 0.4, "Vzz_axis": "at 53° to its shortest bond (to F)", "isotope": "59Co", "quadrupole_coupling_size_MHz": 99.0, "highest_NQR_line_MHz": 20.9}, "F1": {"Vzz_1e21_V_per_m2": 8.46, "asymmetry": 0.16}, "F2": {"Vzz_1e21_V_per_m2": 4.45, "asymmetry": 0.22}}}, "ground_state": {"method": "r²SCAN+U", "program": "dft", "energy_above_hull_meV_per_atom": 0, "magnetic_order": "antiferromagnetic"}, "notes_on_the_results": {"notes": ["By Löwdin's projections, Co's d orbitals hold 7.20 electrons, and dxy + dx²−y² − (dxz + dyz)/2 − dz² is +0.37, with z along the axis of Vzz. These counts move charge from anions to cations, so they compare only between sites with like neighbours, and to about 0.03 electron. A positive imbalance makes Vzz more positive, but uneven p orbitals, which aren't counted, often outweigh it.", "The remaining notes are on the crystal's structure and ground state.", "The crystal's structure is within 0.1 Å of space group I4/mmm.", "The crystal's relaxation began in space group I4/mmm with 7 atoms in the primitive cell, and didn't keep that symmetry.", "The electrons with a U may settle in several states, and this is the lowest that a search found in this cell."]}, "run_times": {"this_property": ["r²SCAN+U single point with electric field gradients (14 atoms, 192 k-points, spin-polarised): 16 s on 16 vCPUs (AMD EPYC).", "r²SCAN+U single point (14 atoms, 192 k-points, spin-polarised): 23 s on 16 vCPUs (AMD EPYC).", "Together these used 10 vCPU-minutes."]}}